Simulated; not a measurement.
{"formula": "Sc4Ru2PtIn", "space_group": "R-3m", "property": "Bader charges", "method": {"name": "r²SCAN, with Bader's analysis of the density", "program": "our DFT code", "known_error": "In our tests on over 100 crystals, our DFT code's and VASP's mean charges of an element differed by 0.01 e in the median, and by about 0.3 e at most, in perchlorates, where our DFT code's match a calculation with all the electrons."}, "notes": ["Sites are numbered by element in the order of the structure's list, and are given only where an element's atoms differ by 0.05 e or more.", "A Bader charge is not an oxidation state: in a salt it's usually smaller, and in an alloy it also counts how the atoms share the space.", "Our own script averages the atoms' charges, and gives any maximum of the density on a bond between two like atoms of a non-metal or metalloid to those atoms.", "Electrons between the atoms, as in an electride, count as an atom's unless the density has a maximum there.", "The values leave out spin–orbit coupling."], "values": {"mean_charges_e": {"Sc": 1.54, "Ru": -1.63, "Pt": -2.02, "In": -0.86}, "charges_of_unlike_sites_e": {"Sc1": 1.5, "Sc2": 1.57}, "mean_basin_volumes_Å3": {"Sc": 10.5, "Ru": 25.3, "Pt": 26.4, "In": 24.0}}, "structure": {"cell": {"a": 4.646, "c": 22.958}, "sites": [["Sc", "6c", 0, 0, 0.1196], ["Sc", "6c", 0, 0, 0.3713], ["Ru", "6c", 0, 0, 0.2494], ["Pt", "3a", 0, 0, 0], ["In", "3b", 0, 0, 0.5]], "relaxed_in": "r²SCAN", "starting_structure": "a calculated one from the Alexandria database"}, "ground_state": {"method": "r²SCAN", "program": "our DFT code", "energy_above_hull_meV_per_atom": 81, "magnetic_order": "none"}, "run_times": {"this_property": ["Our DFT code, r²SCAN single point with Bader charges (8 atoms, 784 k-points): 39 s on 4 vCPUs (Intel Xeon)."]}}